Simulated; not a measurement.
{"conductor": "Ru (hcp)", "grain_boundary": "asymmetric 70° boundary (10 -6 -4 1)/(8 -6 -2 -9)", "guest": "S", "series": ["S at the asymmetric 70° boundary (10 -6 -4 1)/(8 -6 -2 -9) of Ru (hcp)", "7.94 guests per nm² at the asymmetric 70° boundary (10 -6 -4 1)/(8 -6 -2 -9) of Ru (hcp)"], "method_of_the_energies": "Plane-wave PAW DFT in our DFT code, at 0 K, without vibrations or spin–orbit coupling. The periodic cell has 242 atoms, and two boundaries about 16 Å apart, which an inversion makes alike. r²SCAN relaxed its atoms (to 0.015 eV/Å, on a coarser mesh, and without the program's test for saddles) and its third vector. The energies are single points on a mesh of 20 k-points in the whole zone, in a single layer along the normal, with a Gaussian smearing of 0.15 eV extrapolated to none, and with the search for lower electronic states on. Those in PBEsol and RPBE are on r²SCAN's structures, scaled evenly to each method's own bulk volume. The plane waves fade out smoothly around 540 eV in r²SCAN, 510 eV in PBEsol and 510 eV in RPBE. The segregation energy is the mean cost of moving a guest to the boundary from the perfect crystal, so a negative one favours the boundary. In the perfect crystal the guest has the lowest of 3 forms that r²SCAN relaxed, in holes that a learned potential proposed or in an atom's place. That cell is fixed, and has 144 sites and 66 k-points. Any of the host's atoms that are gained or lost count at the bulk's energy. The clean boundary has the same cutoffs and k-points.", "method_of_the_resistance": "Landauer transmission at zero bias between two semi-infinite perfect crystals, from plane-wave PAW DFT in our DFT code, in r²SCAN, PBEsol and LAK (the meta-GGA of Lebeda, Aschebrock and Kümmel), all on one structure. The junction's potential comes from a slab of 346 atoms, with about 15 Å or more of each crystal, k-points that span 38 Å or more, a Gaussian smearing of 0.1 eV and no search for lower electronic states. Each crystal's potential comes from a bulk run of its own. The plane waves fade out smoothly around 540 eV in r²SCAN, 510 eV in PBEsol and 570 eV in LAK. The conductance per area, G, is averaged over the electrons' energies at 300 K, with the atoms at rest, and is summed over 52 inequivalent k-points in r²SCAN, on a fixed mesh of 10×10. With G₁ and G₂ the perfect crystals' ballistic conductances, the specific resistance is 1/G − (1/G₁ + 1/G₂)/2, a formula that takes the arriving electrons' directions to be randomised. 1 fΩ m² is 10⁻¹⁵ Ω m². The junction is one boundary of the periodic cell, cut midway to the next on each side, and not relaxed again. The program's second, refined self-consistent run was left out.", "structure_found_by": "The clean boundary is the lowest that r²SCAN relaxed after a search on learned potentials. Each of its repeats was given 8 guests. 2 independent searches, and one more from their best, made 3,289 trials on the learned NEP89 and PET-MAD-XS, many with annealing, that varied the guests' places and the host's atoms. The learned PET-MAD ranked the best, and another learned potential annealed the lowest again. r²SCAN relaxed 10 candidates, and this is the lowest that ended soundly, as the relaxation's mesh ranked them. No larger repeat was tried, and the search kept the boundary to a layer about 10 Å thick. The host could rebuild, so the added resistance includes any change of the host's own form, and the segregation energy any gain that the clean boundary's search had missed.", "tests": "For three lone O and C atoms at such boundaries in Ru and Cu, finer meshes at the boundary changed the segregation energy by at most 0.025 eV (2.5%). A finer sum over k-points, with 15 Å of each crystal in place of 11, changed the added resistance by at most 3% of itself. Thicker grains weren't tested with a guest. Without one, grains about 1.7 times as thick changed the resistance by 7% in MoSi2, by 4% in Cu and by under 2% in seven other conductors. On 15 ordered grain boundaries in 11 conductors, 25 Å of each crystal in the slab changed the resistance by at most 0.5%. As a second code, SIESTA with TBtrans repeated 21 of our smaller general boundaries and faults in PBEsol, on the same structures and by the same formula. Of those, 9 had guests, and all were drawn at random. Our DFT code's whole resistance differed from SIESTA's by a median 0.9%, and by at most 19%.", "lab_check": "We found no usable measurement of what a known amount of an impurity adds to a boundary's resistance. On elemental metals' clean boundaries this method missed its lab check, as in earlier studies, since real polycrystals resisted up to several times as much. These energies haven't been compared with measurements.", "geometry": {"chosen": "At random, from the boundaries with unlike planes on the two sides that fit a small periodic cell, are turned by over 15° and lie over 10° from a symmetric one. It stands for a general boundary, but isn't a draw from a real film's.", "lower grain": {"plane": "(10 -6 -4 1)", "along_x": "[0 -1 1 -2]"}, "upper grain": {"plane": "(8 -6 -2 -9)", "along_x": "[-2 -5 7 0]"}, "disorientation_deg": 70, "that_smallest_equivalent_rotation's_axis_from_the_boundary's_normal_deg": 36, "largest_strain_of_either_grain_in_the_plane_percent": 0.14, "r²SCAN_lattice_constants_A": [2.704, 2.704, 4.262]}, "doubts": ["Some of these results are doubtful; see the notes after them."], "guests_per_nm2": 7.94, "segregation_energy_eV": {"r²SCAN": -2.98, "PBEsol": -2.92, "RPBE": -2.74}, "resistance": {"r²SCAN": {"specific_resistance_fOhm_m2": 1.14, "conductance_per_fOhm_m2": 0.5644, "perfect_crystal's_ballistic_conductance_per_fOhm_m2": {"lower grain": 1.48, "upper grain": 1.69}, "percent_of_channels_reflected": {"lower grain": 61.9, "upper grain": 66.5}, "percent_that_must_reflect_for_want_of_a_channel_at_the_same_wavevector_of_this_cell": {"lower grain": 0.0, "upper grain": 12.0}, "change_in_the_resistance_on_every_other_k_point_percent": 0.8}, "PBEsol": {"specific_resistance_fOhm_m2": 1.13, "conductance_per_fOhm_m2": 0.566, "perfect_crystal's_ballistic_conductance_per_fOhm_m2": {"lower grain": 1.48, "upper grain": 1.68}, "percent_of_channels_reflected": {"lower grain": 61.6, "upper grain": 66.3}, "percent_that_must_reflect_for_want_of_a_channel_at_the_same_wavevector_of_this_cell": {"lower grain": 0.0, "upper grain": 13.0}, "change_in_the_resistance_on_every_other_k_point_percent": 0.5}, "LAK": {"specific_resistance_fOhm_m2": 1.16, "conductance_per_fOhm_m2": 0.5581, "perfect_crystal's_ballistic_conductance_per_fOhm_m2": {"lower grain": 1.48, "upper grain": 1.69}, "percent_of_channels_reflected": {"lower grain": 62.4, "upper grain": 66.9}, "percent_that_must_reflect_for_want_of_a_channel_at_the_same_wavevector_of_this_cell": {"lower grain": 0.0, "upper grain": 12.0}, "change_in_the_resistance_on_every_other_k_point_percent": 0.8}}, "its_range_across_methods_as_percent_of_their_mean": 2.5, "resistivity_that_one_such_boundary_across_a_line_every_10_nm_would_add_uOhm_cm": {"r²SCAN": 11.4, "PBEsol": 11.3, "LAK": 11.6}, "the_clean_boundary": {"r²SCAN_energy_J_m2": 2.21, "specific_resistance_fOhm_m2": {"r²SCAN": 0.76, "PBEsol": 0.763, "LAK": 0.765}}, "added_resistance": {"fOhm_m2": {"r²SCAN": 0.379, "PBEsol": 0.367, "LAK": 0.394}, "as_percent_of_the_clean": {"r²SCAN": 49.8, "PBEsol": 48.2, "LAK": 51.5}, "agreement": "Every method has the resistance rise.", "fOhm_m2_on_every_other_k_point": {"r²SCAN": 0.385, "PBEsol": 0.373, "LAK": 0.4}}, "the_boundary": {"about": "In r²SCAN, against the perfect crystal with as many atoms. An atom is disturbed if its dozen or so nearest neighbours lie, as a root mean square, over 0.26 Å from their places on either side. Those counts, the distances and the holes are of the host's atoms alone. A guest's neighbours reach to 1.25 times its shortest bond to another element, allowing for the atoms' sizes.", "guests": [{"height_over_the_boundary's_plane_A": -0.2, "neighbours_A": [["Ru", 2.25], ["Ru", 2.31], ["Ru", 2.37], ["Ru", 2.41], ["Ru", 2.61], ["Ru", 2.79]], "Voronoi_volume_A3": 15.2, "Bader_charge_e": -0.52}, {"height_over_the_boundary's_plane_A": -0.2, "neighbours_A": [["Ru", 2.26], ["Ru", 2.28], ["Ru", 2.31], ["Ru", 2.33], ["Ru", 2.44], ["Ru", 2.47]], "Voronoi_volume_A3": 13.6, "Bader_charge_e": -0.57}, {"height_over_the_boundary's_plane_A": 1.0, "neighbours_A": [["Ru", 2.22], ["Ru", 2.28], ["Ru", 2.29], ["Ru", 2.31], ["Ru", 2.55]], "Voronoi_volume_A3": 13.8, "Bader_charge_e": -0.54}, {"height_over_the_boundary's_plane_A": 0.1, "neighbours_A": [["Ru", 2.28], ["Ru", 2.29], ["Ru", 2.34], ["Ru", 2.43], ["Ru", 2.45], ["Ru", 2.51], ["Ru", 2.82]], "Voronoi_volume_A3": 13.6, "Bader_charge_e": -0.58}, {"height_over_the_boundary's_plane_A": 0.3, "neighbours_A": [["Ru", 2.24], ["Ru", 2.27], ["Ru", 2.3], ["Ru", 2.32], ["Ru", 2.37]], "Voronoi_volume_A3": 15.4, "Bader_charge_e": -0.55}, {"height_over_the_boundary's_plane_A": -0.8, "neighbours_A": [["Ru", 2.3], ["Ru", 2.3], ["Ru", 2.3], ["Ru", 2.39], ["Ru", 2.56], ["Ru", 2.74]], "Voronoi_volume_A3": 15.5, "Bader_charge_e": -0.56}, {"height_over_the_boundary's_plane_A": -1.9, "neighbours_A": [["Ru", 2.28], ["Ru", 2.34], ["Ru", 2.46], ["Ru", 2.47], ["Ru", 2.65], ["Ru", 2.76]], "Voronoi_volume_A3": 15.6, "Bader_charge_e": -0.52}, {"height_over_the_boundary's_plane_A": 0.8, "neighbours_A": [["Ru", 2.31], ["Ru", 2.38], ["Ru", 2.4], ["Ru", 2.4], ["Ru", 2.51], ["Ru", 2.64]], "Voronoi_volume_A3": 16.0, "Bader_charge_e": -0.58}], "the_guest_in_the_bulk": {"sort": "in an atom's place", "neighbours_A": [["Ru", 2.35], ["Ru", 2.35], ["Ru", 2.52], ["Ru", 2.52], ["Ru", 2.55], ["Ru", 2.56], ["Ru", 2.81], ["Ru", 2.81]], "Voronoi_volume_A3": 13.7, "Bader_charge_e": -0.57}, "host's_atoms_gained_by_each_repeat": -5, "with_the_guests": {"repeat's_area_A2": 100.7, "excess_volume_A3_per_A2": 1.32, "disturbed_atoms_per_nm2": 35.7, "thickness_of_their_layer_A": 7.0, "change_in_pairs_within_3.24_A_per_nm2": {"Ru–Ru": -41.7}, "shortest_distances_A": {"Ru–Ru": {"here": 2.41, "in_the_bulk": 2.64}}, "roomiest_hole's_distance_to_its_atoms_A": {"here": 2.98, "in_the_bulk": 1.89}}, "clean": {"repeat's_area_A2": 100.7, "excess_volume_A3_per_A2": 0.29, "disturbed_atoms_per_nm2": 38.7, "thickness_of_their_layer_A": 6.9, "change_in_pairs_within_3.24_A_per_nm2": {"Ru–Ru": -16.9}, "shortest_distances_A": {"Ru–Ru": {"here": 2.39, "in_the_bulk": 2.64}}, "roomiest_hole's_distance_to_its_atoms_A": {"here": 2.11, "in_the_bulk": 1.89}}}, "structure": {"repeat_in_the_plane_A": [[9.7382, 0.0, 0.0], [4.1066, 10.3436, 0.0]], "lower_crystal": {"fills_the_heights_below_A": -0.134, "vectors_A": [[-9.7382, 0.0, 0.0], [-4.1066, -10.3436, 0.0], [-3.7427, -2.0334, 0.2681]], "atoms_A": [["Ru", 5.054, 1.687, -1.586], ["Ru", 3.558, 0.169, -0.022]]}, "atoms_between_A": [["Ru", 3.557, 0.16, -0.026], ["Ru", 10.288, 10.183, 0.026], ["Ru", 3.921, 8.488, 0.238], ["Ru", 6.54, 8.14, 0.284], ["Ru", 9.916, 6.443, 0.513], ["Ru", 2.798, 6.109, 0.552], ["Ru", 6.172, 4.419, 0.776], ["Ru", 8.796, 4.074, 0.817], ["Ru", 2.434, 2.381, 1.039], ["Ru", 5.053, 2.04, 1.08], ["Ru", 8.416, 0.354, 1.331], ["Ru", 1.316, 0.009, 1.365], ["Ru", 8.794, 8.661, 1.571], ["Ru", 11.409, 8.312, 1.642], ["Ru", 5.049, 6.632, 1.867], ["Ru", 7.676, 6.278, 1.915], ["Ru", 11.04, 4.589, 2.126], ["Ru", 3.938, 4.25, 2.184], ["Ru", 7.304, 2.561, 2.391], ["Ru", 9.929, 2.216, 2.427], ["Ru", 3.565, 0.509, 2.674], ["Ru", 6.167, 0.202, 2.713], ["Ru", 3.929, 8.836, 2.921], ["Ru", 6.561, 8.493, 2.974], ["Ru", 2.787, 6.458, 3.216], ["Ru", 9.912, 6.768, 3.223], ["Ru", 6.206, 4.769, 3.479], ["Ru", 8.803, 4.409, 3.523], ["Ru", 2.446, 2.707, 3.736], ["Ru", 5.06, 2.394, 3.761], ["Ru", 1.313, 0.366, 4.002], ["Ru", 8.413, 0.689, 4.004], ["Ru", 11.387, 8.708, 4.264], ["Ru", 8.805, 8.981, 4.266], ["Ru", 5.035, 6.985, 4.501], ["Ru", 7.651, 6.634, 4.539], ["Ru", 11.05, 4.879, 4.767], ["Ru", 3.983, 4.548, 4.845], ["Ru", 7.323, 2.871, 5.052], ["Ru", 9.934, 2.528, 5.079], ["Ru", 3.49, 0.939, 5.332], ["Ru", 6.124, 0.546, 5.452], ["S", 12.502, 7.121, 5.465], ["Ru", 3.904, 9.298, 5.568], ["Ru", 6.539, 8.898, 5.626], ["Ru", 9.905, 7.005, 5.963], ["Ru", 6.249, 5.223, 6.169], ["Ru", 8.811, 4.646, 6.177], ["Ru", 5.125, 2.766, 6.33], ["Ru", 2.391, 3.069, 6.438], ["S", 9.11, 9.086, 6.548], ["Ru", 1.427, 0.631, 6.854], ["Ru", 8.461, 1.202, 7.029], ["S", 6.154, 7.28, 7.152], ["S", 3.557, 4.912, 7.185], ["S", 9.836, 3.049, 7.456], ["S", 12.928, 9.293, 7.689], ["Ru", 4.436, 0.819, 7.937], ["Ru", 7.017, 3.545, 7.938], ["Ru", 8.0, 6.034, 8.22], ["S", 10.584, 6.565, 8.222], ["Ru", 7.617, 8.726, 8.255], ["S", 6.607, 1.068, 8.355], ["Ru", 4.23, 3.314, 8.627], ["Ru", 4.984, 8.36, 8.822], ["Ru", 5.423, 5.675, 8.841], ["Ru", 1.655, 2.992, 9.116], ["Ru", 2.042, 0.379, 9.174], ["Ru", 12.091, 8.008, 9.361], ["Ru", 2.753, 5.398, 9.363], ["Ru", 8.766, 2.634, 9.616], ["Ru", 9.163, 0.029, 9.69], ["Ru", 9.416, 7.649, 9.9], ["Ru", 9.852, 5.035, 9.924], ["Ru", 6.104, 2.335, 10.196], ["Ru", 10.597, 10.039, 10.207], ["Ru", 7.272, 4.653, 10.36], ["Ru", 6.873, 7.273, 10.413], ["Ru", 3.519, 1.922, 10.672], ["Ru", 7.986, 9.65, 10.726], ["Ru", 4.228, 6.936, 10.904], ["Ru", 4.606, 4.331, 10.993], ["Ru", 0.923, 1.574, 11.224], ["Ru", 5.373, 9.303, 11.265], ["Ru", 11.373, 6.549, 11.471], ["Ru", 2.023, 3.944, 11.516], ["Ru", 8.021, 1.212, 11.76], ["Ru", 12.46, 8.954, 11.783], ["Ru", 8.746, 6.191, 12.001], ["Ru", 9.122, 3.563, 12.057], ["Ru", 5.388, 0.824, 12.292], ["Ru", 9.874, 8.563, 12.35], ["Ru", 6.133, 5.814, 12.554], ["Ru", 6.515, 3.205, 12.619], ["Ru", 7.256, 8.185, 12.844], ["Ru", 2.764, 0.46, 12.849], ["Ru", 3.51, 5.446, 13.097], ["Ru", 3.886, 2.828, 13.138], ["Ru", 0.139, 0.08, 13.36], ["Ru", 4.624, 7.81, 13.393], ["Ru", 10.621, 5.073, 13.629], ["Ru", 1.266, 2.462, 13.678], ["Ru", 11.367, 10.07, 13.899], ["Ru", 11.746, 7.452, 13.94], ["Ru", 8.001, 4.717, 14.166], ["Ru", 8.385, 2.099, 14.206], ["Ru", 8.741, 9.695, 14.433], ["Ru", 9.119, 7.075, 14.474], ["Ru", 5.381, 4.339, 14.69], ["Ru", 5.759, 1.735, 14.748], ["Ru", 6.124, 9.329, 14.96], ["Ru", 6.499, 6.718, 15.006], ["Ru", 2.76, 3.98, 15.235], ["Ru", 3.139, 1.358, 15.279], ["Ru", 13.241, 8.958, 15.5], ["Ru", 3.878, 6.35, 15.541], ["Ru", 9.878, 3.607, 15.766], ["Ru", 0.516, 0.989, 15.812], ["Ru", 10.619, 8.592, 16.038], ["Ru", 10.997, 5.978, 16.077], ["Ru", 7.26, 3.236, 16.312], ["Ru", 7.633, 0.623, 16.349]], "upper_crystal": {"fills_the_heights_above_A": 16.461, "vectors_A": [[-9.7382, 0.0, 0.0], [-4.1066, -10.3436, 0.0], [0.7426, 4.988, 0.2679]], "atoms_A": [["Ru", 7.998, 8.225, 16.573], ["Ru", 8.376, 5.609, 16.617]]}}, "notes_on_the_results": {"doubts": ["The host has changed its form, which the added resistance includes. With the guests taken out again, r²SCAN relaxes it to 2.14 eV a repeat above the clean form, where it has 0.882 fΩ m² against the clean form's 0.76.", "Fewer than two of the independent searches ended on a form that r²SCAN puts within 0.03 J/m² of this one, so a lower one may well exist."]}, "run_times": ["search for the boundary's low forms, on the learned potentials NEP89, PET-MAD-XS and PET-MAD, 3 runs: 3,695 to 3,836 s each on 32 vCPUs (AMD EPYC, Intel Xeon).", "anneals by molecular dynamics, and relaxations with a learned potential, and not DFT (250 atoms): 387 s on one shared H100.", "r²SCAN relaxation of a form of the boundary, in our DFT code, 10 runs (242 to 250 atoms): 576 to 1,383 s each on 32 vCPUs (AMD EPYC 9755, Intel Xeon).", "r²SCAN single points of the grains' perfect crystals, in our DFT code, 2 runs (2 atoms): 10 to 12 s each on one H200.", "r²SCAN relaxation of the clean boundary, in our DFT code (236 atoms): 16 s on one H200.", "relaxations of the guest in the perfect crystal's holes, on the learned potential PET-MAD (145 atoms): 123 s on 32 vCPUs (AMD EPYC).", "r²SCAN relaxation of the guest in the perfect crystal, in our DFT code, 3 runs (144 to 145 atoms): 16 to 24 s each on one H200.", "r²SCAN single point of the perfect supercell, in our DFT code (144 atoms): 56 s on 16 vCPUs (AMD EPYC).", "r²SCAN single point of the guest in the perfect crystal, in our DFT code (144 atoms): 105 s on one H200.", "r²SCAN single point of the perfect supercell, in our DFT code (144 atoms): 72 s on one H200.", "PBEsol relaxation of the bulk, in our DFT code (2 atoms): 8 s on 16 vCPUs (AMD EPYC).", "PBEsol single point of the guest in the perfect crystal, in our DFT code (144 atoms): 54 s on one H200.", "PBEsol single point of the perfect supercell, in our DFT code (144 atoms): 40 s on one H200.", "RPBE relaxation of the bulk, in our DFT code (2 atoms): 9 s on 16 vCPUs (AMD EPYC).", "RPBE single point of the guest in the perfect crystal, in our DFT code (144 atoms): 59 s on one H200.", "RPBE single point of the perfect supercell, in our DFT code (144 atoms): 44 s on one H200.", "r²SCAN single point of the bicrystal with its guests, in our DFT code (242 atoms): 103 s on one H100.", "PBEsol single point of the bicrystal with its guests, in our DFT code (242 atoms): 52 s on one H100.", "PBEsol single points of the grains' perfect crystals, in our DFT code (2 atoms): 13 s on one H200.", "RPBE single point of the bicrystal with its guests, in our DFT code (242 atoms): 71 s on one H100.", "RPBE single points of the grains' perfect crystals, in our DFT code (2 atoms): 9 s on one H200.", "r²SCAN single point of the bicrystal, in our DFT code (236 atoms): 90 s on one H200.", "PBEsol single point of the bicrystal, in our DFT code (236 atoms): 50 s on one H200.", "RPBE single point of the bicrystal, in our DFT code (236 atoms): 46 s on one H200.", "r²SCAN transmission in our DFT code, 2 runs (338 to 346 atoms): 348 s each on one H100.", "PBEsol transmission in our DFT code (346 atoms): 330 s on one H100.", "LAK transmission in our DFT code (346 atoms): 373 s on one H100.", "r²SCAN transmission in our DFT code (343 atoms): 297 s on one H200.", "PBEsol transmission in our DFT code (343 atoms): 279 s on one H200.", "LAK transmission in our DFT code (343 atoms): 324 s on one H200.", "r²SCAN relaxation of the boundary with its guests taken out again, in our DFT code (226 atoms): 62 s on one H100."]}